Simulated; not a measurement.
{"formula": "HgF", "space_group": "I4/mmm", "property": "relaxed structure and ground state", "method": {"name": "vdW-DF2", "program": "VASP 6.6.1", "in_general": "The crystal is relaxed with density functional theory in VASP, a plane-wave PAW code, using vdW-DF2, a nonlocal van der Waals functional, with spin. DFT starts from a learned potential's guess (PET-MAD or PET-OMat) where that lies near the starting structure, and from the starting structure too where the guess goes far. A few collinear magnetic orders are tried wherever a moment survives, and the relaxation keeps the starting symmetry unless such an order lowers it. All this is at 0 K, for perfectly ordered crystals, without zero-point energy, spin–orbit coupling or a Hubbard U. VASP gives the energies, forces and stresses, and our own optimiser moves the atoms and the cell, with the stress corrected for the finite cutoff."}, "values": {"volume_Å3_per_atom": 20.99, "density_g_per_cm3": 8.69, "formation_energy_eV_per_atom": -1.224, "band_gap_eV": 1.5, "least_direct_gap_eV": 2.08, "magnetic_order": "none"}, "structure": {"cell": {"a": 3.878, "c": 11.165}, "sites": [["Hg", "4e", 0, 0, 0.1177], ["F", "4e", 0, 0, 0.3163]], "relaxed_in": "vdW-DF2", "starting_structure": "a measured one from the Crystallography Open Database", "before_relaxation": {"space_group": "I4/mmm", "cell": {"a": 3.66, "c": 10.9}, "sites": [["Hg", "4e", 0, 0, 0.111], ["F", "4e", 0, 0, 0.323]]}}, "measured": ["Measured at an unlisted temperature: a = 3.660 Å and c = 10.900 Å (Wyckoff, Crystal Structures, volume 1, 1963; COD 9008977). The relaxed volume is 15.0% larger. In the measured cell, the relaxed fractional coordinates put every atom within 0.08 Å of its measured place."], "notes_on_the_results": {"notes": ["Relaxed HgF: space group I4/mmm, 4 atoms in the primitive cell, 20.99 Å³ per atom, 8.69 g/cm³", "Neighbours: Hg has 1 F at 2.22 Å and 1 Hg at 2.63 Å (F–Hg–Hg 180°) [4 more F at 2.84 Å]. F has 1 Hg at 2.22 Å.", "The strongest bonds, judged by their lengths, form separate Hg₂F₂ groups, and the shortest contact between those is Hg–F at 2.84 Å.", "Formation energy: −1.224 eV per atom, from fcc Hg (space group Fm-3m, not its usual form) and F₂ molecules.", "Magnetism: no moments survive from a start with parallel spins.", "Band gap (vdW-DF2): 1.50 eV, indirect, from a point near k = (0.38, 0.35, 1) to the zone-boundary point k = (0, 0, 1). The least direct gap is 2.08 eV, at the zone-boundary point k = (0, 0, 1). Here k is in the reciprocal axes of the conventional cell."]}, "run_times": {"this_calculation": ["VASP, vdW-DF2 single point (4 atoms, 75 k-points, spin-polarised, light settings): 21 s on 16 vCPUs (AMD EPYC).", "The learned potential PET-OMat, finite-difference Hessian to precondition DFT's relaxation, 2 runs (4 atoms): 10 s each on 4 vCPUs (Intel Xeon).", "VASP, vdW-DF2 relaxation, 2 runs (4 atoms): 55 s (75 k-points, 4 steps) and 57 s (243 k-points, 3 steps) on 16 vCPUs.", "VASP, vdW-DF2 single point with band energies (4 atoms, 100 k-points, bands at 132 k-points): 42 s on 16 vCPUs (Intel Xeon).", "Together these used 48 vCPU-minutes."]}}